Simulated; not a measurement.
{"formula": "TaNb3Ni2", "space_group": "Fmm2", "property": "orbital make-up of the electronic states", "method": {"name": "r²SCAN, with Löwdin's projections of the states", "program": "our DFT code", "known_error": "In our tests on 61 crystals, our DFT code and VASP agreed within 0.05 eV on a centre and 1 point on a share nine times in ten, but another choice of orbitals often changes a share by 10 to 60% of itself, and typically moves a centre by 0.1 eV, or by 0.3 for an early metal's d and 0.7 for a metal's p."}, "notes": ["Our DFT code projects the states on free atoms' orbitals, made orthogonal by Löwdin's method, and our own script averages over energy, so counts and shares are approximate.", "A shell's centre is the mean energy of the middle 80% of its filled states, over all its element's atoms, and its marks are the means around their 10% and 90% points. Its count includes its share of the bonds, so a formally empty shell has one too.", "Energies are from the Fermi level, and states are counted down to −12 eV, or −17 for Ta 5d and Nb 4d. A shell may have gaps between its marks, so its centre is a mean and needn't be a level. Weight in a distant band can pull a mark far out, and the centre too.", "Densities of states are of both spins, and are converged to about 5%, except beside narrow peaks and in dips. Those at the Fermi level are averaged over about 0.1 eV, so beside a steep edge they take in its tail.", "The rest of the states lies in shells that aren't named, such as most elements' outer s, or in no orbital, as between the atoms. Most metals' empty p shells aren't projected on, so their neighbours' counts and shares take in part of that weight.", "These states are calculated without spin–orbit coupling, which would split Ta 5d."], "structure": {"cell": {"a": 4.855, "b": 8.721, "c": 8.816}, "sites": [["Ta", "4a", 0, 0, 0], ["Nb", "4a", 0, 0, 0.3176], ["Nb", "8c", 0, 0.158, 0.6598], ["Ni", "8b", 0.25, 0.25, 0.4097]], "relaxed_in": "r²SCAN", "starting_structure": "a calculated one, made by putting other elements into a structure from the Materials Project or the Crystallography Open Database and relaxing it with the learned potential PET-OMat"}, "values": {"filled_shells": {"Ta 5d": {"electrons_per_atom": 4.0, "centre_eV": -2.16, "lower_mark_eV": -4.2, "upper_mark_eV": -0.4}, "Nb 4d": {"electrons_per_atom": 4.3, "centre_eV": -2.13, "lower_mark_eV": -4.3, "upper_mark_eV": -0.4}, "Ni 3d": {"electrons_per_atom": 8.7, "centre_eV": -2.77, "lower_mark_eV": -4.0, "upper_mark_eV": -1.3}}, "states_at_the_fermi_level_per_eV_per_atom": 1.11, "mean_states_per_eV_per_atom_in_ranges_from_the_fermi_level": {"−1.5 to 0 eV": 1.1, "−0.3 to 0 eV": 1.02, "0 to 0.3 eV": 0.94, "0 to 1.5 eV": 0.89}, "shares_at_the_fermi_level_percent": {"Nb 4d": 52, "Ni 3d": 17, "Ta 5d": 15, "the rest": 16}, "states_at_the_fermi_level_per_eV_per_atom_of_its_element": {"Ta 5d": 1.03, "Nb 4d": 1.16, "Ni 3d": 0.55}}, "ground_state": {"method": "r²SCAN", "program": "our DFT code", "energy_above_hull_meV_per_atom": 1, "magnetic_order": "none"}, "notes_on_the_results": {"notes": ["Within 1.5 eV of the Fermi level the density of states, per eV and atom and averaged over about 0.1 eV, is highest (1.35) at −1.05 eV. Within 1.5 eV of the Fermi level it is lowest (0.72) at +1.35 eV."]}, "run_times": {"this_property": ["Our DFT code, r²SCAN single point with density of states (6 atoms, 9×9×9 k-mesh, 17×17×17 k-mesh for the density of states): 41 s on 16 vCPUs (AMD EPYC)."]}}